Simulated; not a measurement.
{"formula": "ZrTaRu2", "space_group": "P4/mmm", "property": "plasma frequency and Fermi velocity", "method": {"name": "r²SCAN", "program": "The DFT code and BoltzTraP2 26.3.1", "known_error": "In our tests on 28 metals, its plasma frequencies missed the measured ones by 13% in the median and were mostly too high, most of all in the magnets Fe and FeSn, at 1.7 and 2.6 times the measured."}, "notes": ["BoltzTraP2 interpolated the bands from 288 irreducible k-points. The sums over the Fermi surface are at 300 K, without spin–orbit coupling. The plasma frequency is Drude's, unscreened. All electrons are taken to have one mean free path λ, which isn't calculated. Correlations that make electrons heavier are left out.", "These are the figures of the magnetic order that is given, and can change much with that order."], "caution": "The crystal's structure or ground state is in some doubt; see the notes after the results.", "structure": {"cell": {"a": 4.554, "c": 3.171}, "sites": [["Zr", "1a", 0, 0, 0], ["Ta", "1c", 0.5, 0.5, 0], ["Ru", "2e", 0, 0.5, 0.5]], "relaxed_in": "r²SCAN", "starting_structure": "a calculated one from the Alexandria database"}, "values": {"plasma_frequency_eV": 5.21, "rms_fermi_velocity_1e5_m_per_s": 4.78, "resistivity_times_mean_free_path_1e-16_ohm_m2": 9.64, "lowest_plasma_frequency_eV": 5.15, "highest_plasma_frequency_eV": 5.34, "resistivity_times_mean_free_path_along_best_axis_1e-16_ohm_m2": 9.62, "resistivity_times_mean_free_path_along_worst_axis_1e-16_ohm_m2": 9.69, "spin_polarisation_of_current_percent": 14}, "ground_state": {"method": "r²SCAN", "program": "dft", "energy_above_hull_meV_per_atom": 59, "magnetic_order": "ferromagnetic", "kind_of_order_is_decided_in_this_method": false}, "notes_on_the_results": {"notes": ["The plasma frequency is 5.15 eV in the ab plane and 5.34 along c, with a root mean square of 5.21.", "The resistivity times λ is 9.62 × 10⁻¹⁶ Ω m² in the ab plane and 9.69 along c, with a harmonic mean of 9.64.", "The mean plasma frequency is 3.94 eV for the majority spin and 3.41 eV for the minority spin, which add in squares. In these sums the two spins have 0.57 and 0.18 states per eV and atom, with root-mean-square velocities of 4.15 and 6.37 × 10⁵ m/s. With one relaxation time, the current's spin polarisation is 14%, in favour of the majority spin.", "The remaining notes are on the crystal's structure and ground state.", "The magnetic order is undecided, since the lowest states are too close to rank with confidence. DFT often gives a metal weak moments that the real one lacks, so this one's may not be real."]}, "run_times": {"this_property": ["r²SCAN single point with band energies, 3 runs (4 atoms, 3,146 k-points, spin-polarised): from 16 s (bands at 117 k-points) to 17 s (bands at 320 k-points) on 16 vCPUs (Intel Xeon), summing to 49 s.", "BoltzTraP2, band interpolation and Boltzmann transport, 2 runs (4 atoms): 15 s (18 bands, 117 irreducible k-points) and 16 s (17 bands, 288 irreducible k-points) on 4 vCPUs (AMD EPYC).", "Together these used 15 vCPU-minutes."]}}